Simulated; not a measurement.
{"material": "amorphous SiO₂/largely crystalline HfO₂ with an oxide layer of 75% Dy and 25% Ca", "family": "dipole layers between amorphous silica and largely crystalline hafnia", "design": {"dopant": "Ca", "codopant": "Dy", "share": 75}, "added_cations_1e14_per_cm2": {"Ca": 1.81, "Dy": 5.44}, "method": "Learned potentials made this structure. NEP89 quenched the two films, and PET-MAD relaxed them, and then, with every mass set to 25 u, melted the middle of the stack at 5000 K, held it at 3200 K for 4.5 ps, cooled it to 1400 K in 9 ps and then to 100 K, and relaxed it. r²SCAN in our DFT code at 500 eV (PAW, Γ point, dipole correction) then relaxed it for up to 12 steps, towards 0.12 eV/Å. Atoms tagged 0 stayed where the potentials put them, and those tagged 2 moved as one body. The undoped stacks' and crystalline oxides' values were calculated beforehand in our DFT code, with the same PAW files. A threshold shift is the vacuum step of a blank, which is the same stack with a layer of HfO₂, less this stack's. The learned potential is poor for open 4f shells, so it melted Y in place of Dy, and only the DFT relaxation tells the two apart. There Dy is trivalent, with its 4f electrons held in the core, so their levels are left out of the gap.", "check_against_measurements": "This method missed its check: for six elements, differences between mean shifts were 0.32 V off, where 0.25 was allowed and predicting no change gives 0.44. That supports a large change's direction, and not its size. The other quantities are unchecked. No measured shift was compared for Ca. Measured with Dy alone, in other stacks: about −0.25 V from a 1 nm cap, of which an unknown share reached the interface (Van Elshocht et al., Journal of Vacuum Science and Technology B 27, 209, 2009).", "limits": "There is no silicon channel, gate metal or fixed charge, and the layer was put at the interface by hand. The potentials have no explicit long-range electrostatics. PET-MAD's energies favour large dipoles more than r²SCAN's do, so it probably exaggerates differences between layers. The slab's free faces can set its gap. The melt's height is fixed by an assumed volume for each oxide, which the added thickness mostly repeats.", "note": "This is one small glass. Its step scatters from glass to glass by 0.6 to 1.2 V, depending on the layer, so only the mean of many is a prediction. A state's shares are as our DFT code divides it among the atoms, and another division would give other shares.", "caution": "Some of these results are doubtful; see the notes after them.", "zero_of_the_shifts": "The blank only adds HfO₂ to HfO₂, which should shift nothing, yet its vacuum step lies 0.26 ± 0.05 V from that of the stack with no layer, for an unknown cause. So the zero of these shifts is unsure by about that much, and those from the blank were mostly more negative than the measured ones.", "threshold_shift_of_all_cells_V": {"mean": -0.595, "standard_error": 0.078, "cells": 128, "mean_from_the_stack_with_no_layer": -0.33}, "r2SCAN": {"vacuum_step_hafnia_less_silica_eV": -1.212, "slab_gap_eV": 4.12, "highest_filled_state_shares": {"O": 0.94, "Si": 0.0, "Hf": 0.06, "Dy": 0.0, "Ca": 0.0}, "lowest_empty_state_shares": {"O": 0.44, "Si": 0.0, "Hf": 0.54, "Dy": 0.01, "Ca": 0.01}, "threshold_shift_V": -0.448, "largest_force_left_eV_per_angstrom": 0.118, "dopants": {"Ca": {"effective_coordination_number": 4.75, "oxygen_bond_angstrom": 2.362, "share_of_its_oxygens_on_Si": 0.45, "share_of_its_oxygens_on_Hf": 0.55}, "Dy": {"effective_coordination_number": 4.98, "oxygen_bond_angstrom": 2.247, "share_of_its_oxygens_on_Si": 0.45, "share_of_its_oxygens_on_Hf": 0.5}}, "Si_O_Si_bridges": 43, "oxygens_on_one_Si": 10, "O_O_bonds": 0}, "structure_from_the_learned_potentials": {"cell_angstrom": [10.5, 10.5, 29.0], "elements": "O O O O O O Si O O O O Si O Si O O O O O O Si Si O O O Si O O Si Si O O Si O O O Si Si O O O Si O Si O Si O O O O O Si Si Si O O Si Si O Si O Si O Si O O O Si O O O Si O Hf Hf O O Hf O Hf Hf O O Hf O O Hf O O O O O Hf Hf Hf O O O O O O Hf O Hf O O O Hf O Hf O Hf Hf Hf O O Hf O O O O O O Hf O O O O O O O O Hf O O O Hf Hf O O Hf Hf O O O Dy Dy Dy Dy Dy Ca O O O O Dy O O O O O Ca O", "tags": "0111001010010010101010111001010000101100101101000110011100100100110111011222112211222222211111112221222212221112211111212111122211211221212221111111111111111111111", "positions_angstrom": [[5.513, 0.102, 5.532], [9.705, 1.068, 10.054], [6.905, 7.256, 16.642], [6.251, 6.868, 10.173], [1.048, 9.253, 6.296], [4.401, 6.578, 8.421], [4.352, 3.61, 9.682], [0.268, 1.223, 5.491], [4.768, 0.303, 12.151], [9.171, 1.807, 7.478], [7.974, 6.078, 5.363], [1.696, 1.17, 14.983], [6.774, 4.021, 6.342], [9.333, 6.546, 8.105], [0.018, 0.302, 12.485], [2.059, 8.61, 8.61], [1.93, 9.684, 11.156], [5.366, 3.629, 8.423], [9.445, 6.397, 9.722], [2.837, 3.448, 8.983], [5.11, 7.692, 9.351], [8.251, 4.642, 6.142], [4.402, 4.971, 10.59], [9.908, 6.09, 12.271], [2.143, 0.013, 13.92], [6.03, 10.327, 8.547], [4.247, 4.987, 6.379], [6.458, 10.424, 10.101], [10.263, 1.562, 8.63], [1.222, 8.695, 10.034], [8.074, 7.434, 7.55], [4.642, 2.486, 6.124], [9.298, 1.867, 5.857], [9.106, 3.44, 5.42], [1.072, 8.322, 13.232], [2.879, 0.58, 6.032], [5.562, 9.689, 11.334], [2.917, 3.08, 14.218], [4.71, 0.629, 8.006], [7.489, 8.835, 5.436], [3.201, 1.85, 15.41], [4.408, 0.924, 6.416], [10.187, 8.989, 9.774], [1.302, 9.8, 12.666], [7.22, 0.104, 7.493], [5.036, 1.935, 12.212], [5.75, 8.758, 8.309], [9.016, 5.047, 7.531], [2.831, 7.26, 6.475], [1.352, 2.208, 11.006], [1.34, 7.198, 10.716], [1.318, 0.357, 6.412], [1.547, 7.996, 7.202], [1.441, 3.394, 9.871], [1.316, 2.552, 14.198], [1.044, 4.763, 10.611], [7.268, 7.373, 6.117], [4.265, 6.544, 6.799], [5.037, 6.578, 12.576], [5.257, 3.793, 6.81], [1.049, 0.831, 7.949], [5.658, 5.762, 11.318], [5.643, 7.14, 6.156], [7.098, 10.354, 5.881], [4.857, 2.414, 10.654], [4.518, 8.68, 10.531], [0.276, 7.023, 7.485], [10.374, 1.604, 11.478], [6.869, 4.81, 11.589], [0.277, 3.099, 8.821], [8.124, 0.929, 5.219], [0.158, 6.086, 10.862], [1.927, 9.534, 20.014], [0.413, 1.852, 23.35], [0.414, 7.107, 23.348], [5.666, 3.005, 23.772], [4.193, 3.497, 18.615], [6.018, 3.213, 17.964], [9.168, 8.257, 23.773], [9.165, 9.692, 22.244], [1.194, 0.162, 18.301], [7.905, 10.109, 17.596], [2.159, 8.255, 23.774], [7.413, 7.108, 23.353], [7.413, 0.603, 21.764], [3.913, 0.603, 21.762], [2.164, 4.441, 22.251], [5.664, 8.256, 23.781], [9.164, 5.814, 23.722], [7.687, 4.513, 18.065], [5.912, 1.655, 16.691], [2.584, 7.212, 19.799], [4.864, 6.752, 16.839], [1.123, 5.722, 16.891], [7.44, 0.104, 19.56], [0.241, 8.759, 18.033], [7.417, 3.329, 21.957], [3.914, 5.854, 21.766], [0.417, 5.846, 21.769], [4.452, 7.4, 15.01], [0.415, 3.32, 21.959], [3.913, 7.105, 23.353], [5.661, 0.565, 23.718], [2.163, 9.69, 22.243], [3.184, 0.331, 18.29], [0.414, 8.57, 21.95], [2.166, 5.812, 23.723], [5.665, 4.445, 22.247], [0.627, 3.9, 17.322], [3.906, 8.782, 19.298], [5.092, 6.99, 18.991], [5.663, 9.693, 22.249], [9.168, 4.443, 22.25], [7.608, 5.696, 19.662], [4.147, 8.69, 17.348], [9.161, 4.491, 20.169], [7.758, 5.15, 16.067], [5.626, 9.701, 20.029], [2.162, 3.002, 23.78], [9.178, 9.828, 20.16], [3.914, 3.328, 21.962], [6.985, 1.958, 19.2], [2.18, 4.254, 20.148], [3.837, 5.417, 19.508], [9.535, 6.351, 16.435], [9.163, 0.562, 23.717], [3.915, 8.576, 21.964], [0.413, 0.596, 21.765], [5.765, 4.745, 20.108], [0.884, 1.881, 19.188], [7.413, 5.855, 21.769], [8.023, 3.322, 15.334], [8.658, 8.232, 17.168], [9.164, 3.004, 23.776], [5.662, 5.814, 23.721], [1.328, 6.491, 15.087], [7.414, 1.859, 23.346], [0.59, 7.771, 19.778], [7.413, 8.577, 21.962], [2.162, 0.56, 23.715], [3.913, 1.855, 23.347], [0.392, 3.873, 19.28], [3.11, 5.843, 17.528], [0.517, 6.012, 18.823], [8.552, 7.32, 19.085], [9.954, 7.163, 14.209], [7.574, 0.801, 15.574], [4.419, 0.139, 16.258], [3.003, 6.594, 13.624], [7.955, 3.819, 13.054], [8.212, 8.471, 10.358], [8.729, 8.816, 15.2], [6.718, 8.927, 12.163], [5.732, 4.878, 16.533], [6.4, 2.22, 12.998], [6.464, 7.924, 14.145], [6.053, 9.966, 15.043], [9.457, 2.675, 12.174], [3.744, 2.587, 12.947], [0.982, 0.599, 16.3], [7.813, 6.032, 14.242], [3.235, 2.012, 19.932], [3.104, 4.609, 14.491]]}, "structure_after_r2SCAN": {"cell_angstrom": [10.5, 10.5, 29.0], "elements": "O O O O O O Si O O O O Si O Si O O O O O O Si Si O O O Si O O Si Si O O Si O O O Si Si O O O Si O Si O Si O O O O O Si Si Si O O Si Si O Si O Si O Si O O O Si O O O Si O Hf Hf O O Hf O Hf Hf O O Hf O O Hf O O O O O Hf Hf Hf O O O O O O Hf O Hf O O O Hf O Hf O Hf Hf Hf O O Hf O O O O O O Hf O O O O O O O O Hf O O O Hf Hf O O Hf Hf O O O Dy Dy Dy Dy Dy Ca O O O O Dy O O O O O Ca O", "tags": "0111001010010010101010111001010000101100101101000110011100100100110111011222112211222222211111112221222212221112211111212111122211211221212221111111111111111111111", "positions_angstrom": [[5.513, 0.102, 5.532], [9.713, 1.056, 10.046], [6.526, 7.341, 16.339], [6.233, 6.838, 10.17], [1.048, 9.253, 6.296], [4.401, 6.578, 8.421], [4.341, 3.616, 9.676], [0.268, 1.223, 5.491], [4.702, 0.286, 12.077], [9.171, 1.807, 7.478], [7.974, 6.078, 5.363], [1.384, 1.363, 14.868], [6.774, 4.021, 6.342], [9.333, 6.546, 8.105], [0.025, 0.39, 12.481], [2.059, 8.61, 8.61], [1.977, 9.697, 11.208], [5.366, 3.629, 8.423], [9.465, 6.425, 9.708], [2.837, 3.448, 8.983], [5.116, 7.685, 9.339], [8.251, 4.642, 6.142], [4.29, 5.0, 10.538], [9.86, 6.127, 12.199], [2.089, 0.108, 13.99], [6.03, 10.327, 8.547], [4.247, 4.987, 6.379], [6.445, 10.458, 10.091], [10.263, 1.562, 8.63], [1.278, 8.703, 10.074], [8.074, 7.434, 7.55], [4.642, 2.486, 6.124], [9.298, 1.867, 5.857], [9.106, 3.44, 5.42], [0.956, 8.423, 13.236], [2.879, 0.58, 6.032], [5.537, 9.693, 11.279], [2.743, 3.159, 14.074], [4.71, 0.629, 8.006], [7.489, 8.835, 5.436], [2.794, 2.103, 15.439], [4.408, 0.924, 6.416], [10.232, 8.975, 9.877], [1.284, 9.879, 12.688], [7.22, 0.104, 7.493], [5.02, 1.894, 12.219], [5.75, 8.758, 8.309], [9.016, 5.047, 7.531], [2.831, 7.26, 6.475], [1.346, 2.236, 10.989], [1.404, 7.197, 10.772], [1.318, 0.357, 6.412], [1.547, 7.996, 7.202], [1.441, 3.409, 9.847], [1.146, 2.631, 13.863], [1.045, 4.786, 10.577], [7.268, 7.373, 6.117], [4.265, 6.544, 6.799], [4.915, 6.611, 12.499], [5.257, 3.793, 6.81], [1.049, 0.831, 7.949], [5.546, 5.754, 11.291], [5.643, 7.14, 6.156], [7.098, 10.354, 5.881], [4.851, 2.46, 10.696], [4.493, 8.682, 10.486], [0.276, 7.023, 7.485], [10.356, 1.661, 11.45], [6.674, 4.695, 11.537], [0.27, 3.102, 8.812], [8.124, 0.929, 5.219], [0.17, 6.108, 10.834], [1.477, 9.653, 19.75], [-0.042, 1.99, 23.063], [-0.041, 7.245, 23.061], [5.211, 3.143, 23.484], [3.806, 3.627, 18.281], [5.57, 3.286, 17.524], [8.712, 8.394, 23.486], [8.709, 9.83, 21.957], [0.747, 0.278, 18.06], [7.443, 10.215, 17.314], [1.703, 8.392, 23.487], [6.958, 7.246, 23.066], [6.958, 0.74, 21.476], [3.458, 0.74, 21.474], [1.709, 4.579, 21.964], [5.209, 8.394, 23.493], [8.709, 5.952, 23.434], [7.214, 4.611, 17.813], [5.423, 1.717, 16.278], [2.166, 7.345, 19.487], [4.466, 6.84, 16.571], [0.723, 5.804, 16.678], [6.981, 0.222, 19.253], [-0.202, 8.867, 17.78], [6.962, 3.467, 21.669], [3.458, 5.992, 21.479], [-0.038, 5.983, 21.481], [4.063, 7.54, 14.767], [-0.04, 3.457, 21.672], [3.458, 7.243, 23.065], [5.206, 0.702, 23.431], [1.707, 9.828, 21.956], [2.734, 0.374, 17.989], [-0.042, 8.707, 21.663], [1.711, 5.95, 23.435], [5.21, 4.583, 21.96], [0.192, 3.998, 17.086], [3.472, 8.925, 18.999], [4.697, 7.087, 18.708], [5.208, 9.831, 21.962], [8.712, 4.581, 21.963], [7.115, 5.81, 19.388], [3.781, 8.787, 17.064], [8.699, 4.617, 19.89], [7.424, 5.281, 15.866], [5.176, 9.824, 19.742], [1.706, 3.139, 23.492], [8.731, 9.978, 19.863], [3.459, 3.466, 21.675], [6.486, 2.047, 18.823], [1.76, 4.358, 19.861], [3.414, 5.534, 19.229], [9.204, 6.486, 16.224], [8.707, 0.7, 23.43], [3.459, 8.714, 21.676], [-0.042, 0.733, 21.478], [5.294, 4.87, 19.874], [0.484, 2.0, 18.94], [6.957, 5.993, 21.482], [7.693, 3.426, 15.194], [8.261, 8.392, 16.936], [8.709, 3.142, 23.489], [5.207, 5.952, 23.434], [1.017, 6.409, 14.835], [6.959, 1.996, 23.059], [0.174, 7.874, 19.53], [6.958, 8.714, 21.675], [1.707, 0.698, 23.428], [3.458, 1.992, 23.06], [-0.054, 3.982, 19.049], [2.722, 5.938, 17.258], [0.1, 6.11, 18.609], [8.074, 7.424, 18.801], [9.69, 7.27, 14.067], [7.089, 0.985, 15.132], [3.958, 0.101, 15.817], [2.693, 6.684, 13.351], [7.89, 3.868, 12.974], [8.223, 8.472, 10.373], [8.372, 8.873, 14.956], [6.701, 8.932, 12.085], [5.358, 4.986, 16.168], [6.416, 2.062, 13.033], [6.19, 7.946, 14.016], [5.66, 9.997, 14.728], [9.395, 2.731, 12.075], [3.781, 2.485, 13.058], [0.49, 0.794, 16.059], [7.632, 6.073, 14.01], [2.858, 2.138, 19.592], [2.926, 4.705, 14.136]]}, "notes_on_the_results": {"known_limit": "Where our DFT code holds a lanthanide's 4f shell in the core, it uses pslibrary's PAW files with an added f projector. That projector was set by agreement with VASP, so a repeat in VASP isn't wholly independent. "}, "run_times": ["melt and quench of 2 cells with the learned potential PET-MAD, 64 runs (163 atoms): 2,611 to 8,496 s each on 4 vCPUs (AMD EPYC, Intel Xeon).", "r²SCAN relaxation in our DFT code, 128 runs (163 atoms): 133 to 1,072 s each on 16 vCPUs (AMD EPYC, Intel Xeon).", "HSE06 single point in our DFT code, 4 runs (163 atoms): 507 to 1,267 s each on 16 vCPUs (AMD EPYC, Intel Xeon)."]}